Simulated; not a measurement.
{"material": "amorphous B₀.₉Mg₀.₁O₁.₄₅ on GaN", "family": "amorphous insulators on GaN and silicon carbide", "design": {"channel": "GaN", "host": "B", "guest": "Mg", "share": 0.1, "nitrogen": 0}, "what": "one periodic stack of amorphous B₀.₉Mg₀.₁O₁.₄₅ and GaN(0001), with two interfaces", "formula": "Ga120Mg6B52H18N120O93", "method": "Quenched from the melt with the learned potential PET-MAD, and partly relaxed in r²SCAN with the channel's inner planes held. The barriers use this stack's line-up, HSE06 edges for the channel, and dielectric-dependent PBE0 edges for the vibrating glass. The channel is two mirrored halves, whose backs are capped with hydrogen and face each other across a gap.", "check_against_measurements": {"summary": "Barriers for holes were compared with 18 photoemission values from three groups, mostly of simple oxides on GaN. A change of insulator within one group's values was 0.63 eV off, against 1.03 eV for predicting no change, but among the metal oxides alone it was hardly better than predicting no change. Barriers for electrons failed the same check (1.6 eV off, no better than no change), and oxynitrides, the interface's own dipole and the other properties are unchecked.", "properties": {"barrier for holes": {"bar": "missed, with an error in a change of 0.63 eV, where 0.5 was allowed and predicting no change gives 1.03", "least_change_taken_as_resolved": "0.65 eV"}}, "failed": {"barrier for electrons": "an error in a change of 1.63 eV, against a bar of 0.50 and 1.60 for predicting no change"}}, "known_limit": "Against 12 measured cases on GaN and SiC, ten of this method's conduction edges were within about 0.8 eV, as often high as low. MgO's was about 3 eV too low, and that of an oxide of Al and Ti 1.5 eV too high. So a change in the barrier for electrons between insulators was no better than predicting none.", "caveats": ["By our own rule, a cell is partly crystallised if its cations' strongest Bragg peak is over half a perfect crystal's. Glassy ones have 0.15 to 0.4 of it, and some lie between.", "The hybrid's gaps of these glasses can miss those of real films by about 2 eV either way. Silica's is 9.9 eV against a measured 8.9 (Afanas'ev and Stesmans, 2000), and MgO's barriers on GaN are 2.3 eV for holes and 0.1 for electrons, against a measured 1.2 and 2.8 (Supardan and colleagues, 2019)."], "quench_ps": 13.8, "partly_crystallised": false, "strongest_bragg_peak_of_the_cations": 0.114, "barriers_ev": {"electrons": 4.058, "holes": 2.335}, "r2scan_gap_at_one_k_point_ev": 1.95, "largest_force_left_ev_angstrom": 0.084, "structure_from_learned_potential": {"lattice_angstrom": [[9.567, 5.524, 0.0], [-9.567, 5.524, 0.0], [0.0, 0.0, 48.148]], "sites_fractional": [["Ga", 0.9817, 0.4821, 0.5825], ["Ga", 0.1654, 0.8277, 0.5814], ["Ga", 0.9954, 0.9996, 0.5822], ["Ga", 0.1625, 0.3256, 0.5801], ["Ga", 0.3297, 0.6499, 0.5816], ["Ga", 0.3432, 0.1624, 0.5822], ["Ga", 0.4983, 0.4924, 0.5798], ["Ga", 0.6681, 0.8407, 0.5795], ["Ga", 0.4955, 0.9857, 0.585], ["Ga", 0.6823, 0.3414, 0.5885], ["Ga", 0.8349, 0.6663, 0.5807], ["Ga", 0.84, 0.1653, 0.5843], ["N", 0.1602, 0.6544, 0.5715], ["N", 0.3346, 0.9912, 0.5693], ["N", 0.1713, 0.1601, 0.5707], ["N", 0.3314, 0.4897, 0.5673], ["N", 0.4909, 0.8211, 0.5685], ["N", 0.5067, 0.3293, 0.5693], ["N", 0.6653, 0.6677, 0.5706], ["N", 0.8366, 0.9999, 0.5668], ["N", 0.6642, 0.16, 0.5736], ["N", 0.8295, 0.5025, 0.5675], ["N", 0.0023, 0.8345, 0.5689], ["N", 0.0008, 0.331, 0.5674], ["Ga", 0.1651, 0.664, 0.5295], ["Ga", 0.3343, 0.9988, 0.5289], ["Ga", 0.1675, 0.1653, 0.5291], ["Ga", 0.333, 0.499, 0.5276], ["Ga", 0.4984, 0.8325, 0.5284], ["Ga", 0.502, 0.3323, 0.5292], ["Ga", 0.6668, 0.667, 0.5288], ["Ga", 0.8346, 0.0012, 0.5277], ["Ga", 0.6664, 0.1666, 0.531], ["Ga", 0.8319, 0.4992, 0.5283], ["Ga", 0.0004, 0.8337, 0.5285], ["Ga", 0.9995, 0.333, 0.528], ["N", 0.0, 0.5, 0.5155], ["N", 0.1667, 0.8333, 0.5155], ["N", 0.0, 0.0, 0.5155], ["N", 0.1667, 0.3333, 0.5155], ["N", 0.3333, 0.6667, 0.5155], ["N", 0.3333, 0.1667, 0.5155], ["N", 0.5, 0.5, 0.5155], ["N", 0.6667, 0.8333, 0.5155], ["N", 0.5, 0.0, 0.5155], ["N", 0.6667, 0.3333, 0.5155], ["N", 0.8333, 0.6667, 0.5155], ["N", 0.8333, 0.1667, 0.5155], ["Ga", 0.0, 0.5, 0.4748], ["Ga", 0.1667, 0.8333, 0.4748], ["Ga", 0.0, 0.0, 0.4748], ["Ga", 0.1667, 0.3333, 0.4748], ["Ga", 0.3333, 0.6667, 0.4748], ["Ga", 0.3333, 0.1667, 0.4748], ["Ga", 0.5, 0.5, 0.4748], ["Ga", 0.6667, 0.8333, 0.4748], ["Ga", 0.5, 0.0, 0.4748], ["Ga", 0.6667, 0.3333, 0.4748], ["Ga", 0.8333, 0.6667, 0.4748], ["Ga", 0.8333, 0.1667, 0.4748], ["N", 0.1667, 0.6667, 0.4616], ["N", 0.3333, 1.0, 0.4616], ["N", 0.1667, 0.1667, 0.4616], ["N", 0.3333, 0.5, 0.4616], ["N", 0.5, 0.8333, 0.4616], ["N", 0.5, 0.3333, 0.4616], ["N", 0.6667, 0.6667, 0.4616], ["N", 0.8333, 1.0, 0.4616], ["N", 0.6667, 0.1667, 0.4616], ["N", 0.8333, 0.5, 0.4616], ["N", 0.0, 0.8333, 0.4616], ["N", 1.0, 0.3333, 0.4616], ["Ga", 0.1667, 0.6667, 0.4209], ["Ga", 0.3333, 1.0, 0.4209], ["Ga", 0.1667, 0.1667, 0.4209], ["Ga", 0.3333, 0.5, 0.4209], ["Ga", 0.5, 0.8333, 0.4209], ["Ga", 0.5, 0.3333, 0.4209], ["Ga", 0.6667, 0.6667, 0.4209], ["Ga", 0.8333, 1.0, 0.4209], ["Ga", 0.6667, 0.1667, 0.4209], ["Ga", 0.8333, 0.5, 0.4209], ["Ga", 0.0, 0.8333, 0.4209], ["Ga", 1.0, 0.3333, 0.4209], ["N", 0.0, 0.5, 0.4076], ["N", 0.1667, 0.8333, 0.4076], ["N", 0.0, 0.0, 0.4076], ["N", 0.1667, 0.3333, 0.4076], ["N", 0.3333, 0.6667, 0.4076], ["N", 0.3333, 0.1667, 0.4076], ["N", 0.5, 0.5, 0.4076], ["N", 0.6667, 0.8333, 0.4076], ["N", 0.5, 0.0, 0.4076], ["N", 0.6667, 0.3333, 0.4076], ["N", 0.8333, 0.6667, 0.4076], ["N", 0.8333, 0.1667, 0.4076], ["Ga", 0.0, 0.5, 0.367], ["Ga", 0.1667, 0.8333, 0.367], ["Ga", 0.0, 0.0, 0.367], ["Ga", 0.1667, 0.3333, 0.367], ["Ga", 0.3333, 0.6667, 0.367], ["Ga", 0.3333, 0.1667, 0.367], ["Ga", 0.5, 0.5, 0.367], ["Ga", 0.6667, 0.8333, 0.367], ["Ga", 0.5, 0.0, 0.367], ["Ga", 0.6667, 0.3333, 0.367], ["Ga", 0.8333, 0.6667, 0.367], ["Ga", 0.8333, 0.1667, 0.367], ["N", 0.1667, 0.6667, 0.3537], ["N", 0.3333, 1.0, 0.3537], ["N", 0.1667, 0.1667, 0.3537], ["N", 0.3333, 0.5, 0.3537], ["N", 0.5, 0.8333, 0.3537], ["N", 0.5, 0.3333, 0.3537], ["N", 0.6667, 0.6667, 0.3537], ["N", 0.8333, 1.0, 0.3537], ["N", 0.6667, 0.1667, 0.3537], ["N", 0.8333, 0.5, 0.3537], ["N", 0.0, 0.8333, 0.3537], ["N", 1.0, 0.3333, 0.3537], ["H", 0.3333, 1.0, 0.3325], ["H", 0.1667, 0.1667, 0.3325], ["H", 0.3333, 0.5, 0.3325], ["H", 0.5, 0.8333, 0.3325], ["H", 0.6667, 0.6667, 0.3325], ["H", 0.6667, 0.1667, 0.3325], ["H", 0.8333, 0.5, 0.3325], ["H", 0.0, 0.8333, 0.3325], ["H", 1.0, 0.3333, 0.3325], ["Ga", 0.998, 0.491, 0.0009], ["Ga", 0.1615, 0.8245, 0.001], ["Ga", 0.0103, 0.0042, 1.0], ["Ga", 0.1676, 0.3402, 0.0001], ["Ga", 0.3445, 0.6695, 0.9991], ["Ga", 0.3336, 0.1625, 0.0002], ["Ga", 0.493, 0.4902, 0.9994], ["Ga", 0.6652, 0.8358, 0.0012], ["Ga", 0.4996, 0.0028, 0.0016], ["Ga", 0.6717, 0.3327, 0.0005], ["Ga", 0.8356, 0.6685, 0.9988], ["Ga", 0.8306, 0.1597, 0.0023], ["N", 0.1693, 0.6588, 0.0121], ["N", 0.3265, 0.993, 0.014], ["N", 0.1733, 0.1749, 0.0129], ["N", 0.3356, 0.5017, 0.014], ["N", 0.5019, 0.8385, 0.0147], ["N", 0.5025, 0.3275, 0.013], ["N", 0.6643, 0.6633, 0.011], ["N", 0.8391, 0.9948, 0.0137], ["N", 0.6672, 0.1666, 0.0147], ["N", 0.8374, 0.5044, 0.0129], ["N", 0.9984, 0.8319, 0.0136], ["N", 0.9961, 0.3273, 0.0148], ["Ga", 0.1678, 0.6653, 0.0534], ["Ga", 0.3324, 0.9991, 0.0542], ["Ga", 0.1678, 0.1683, 0.0537], ["Ga", 0.3336, 0.5005, 0.0539], ["Ga", 0.4998, 0.8339, 0.0545], ["Ga", 0.5002, 0.3323, 0.0537], ["Ga", 0.6664, 0.666, 0.0531], ["Ga", 0.8345, 0.9991, 0.0541], ["Ga", 0.6667, 0.1668, 0.0545], ["Ga", 0.8341, 0.501, 0.0538], ["Ga", 0.9995, 0.8332, 0.0539], ["Ga", 0.9998, 0.3326, 0.0546], ["N", 0.0, 0.5, 0.0672], ["N", 0.1667, 0.8333, 0.0672], ["N", 0.0, 0.0, 0.0672], ["N", 0.1667, 0.3333, 0.0672], ["N", 0.3333, 0.6667, 0.0672], ["N", 0.3333, 0.1667, 0.0672], ["N", 0.5, 0.5, 0.0672], ["N", 0.6667, 0.8333, 0.0672], ["N", 0.5, 0.0, 0.0672], ["N", 0.6667, 0.3333, 0.0672], ["N", 0.8333, 0.6667, 0.0672], ["N", 0.8333, 0.1667, 0.0672], ["Ga", 0.0, 0.5, 0.1079], ["Ga", 0.1667, 0.8333, 0.1079], ["Ga", 0.0, 0.0, 0.1079], ["Ga", 0.1667, 0.3333, 0.1079], ["Ga", 0.3333, 0.6667, 0.1079], ["Ga", 0.3333, 0.1667, 0.1079], ["Ga", 0.5, 0.5, 0.1079], ["Ga", 0.6667, 0.8333, 0.1079], ["Ga", 0.5, 0.0, 0.1079], ["Ga", 0.6667, 0.3333, 0.1079], ["Ga", 0.8333, 0.6667, 0.1079], ["Ga", 0.8333, 0.1667, 0.1079], ["N", 0.1667, 0.6667, 0.1212], ["N", 0.3333, 1.0, 0.1212], ["N", 0.1667, 0.1667, 0.1212], ["N", 0.3333, 0.5, 0.1212], ["N", 0.5, 0.8333, 0.1212], ["N", 0.5, 0.3333, 0.1212], ["N", 0.6667, 0.6667, 0.1212], ["N", 0.8333, 1.0, 0.1212], ["N", 0.6667, 0.1667, 0.1212], ["N", 0.8333, 0.5, 0.1212], ["N", 0.0, 0.8333, 0.1212], ["N", 1.0, 0.3333, 0.1212], ["Ga", 0.1667, 0.6667, 0.1618], ["Ga", 0.3333, 1.0, 0.1618], ["Ga", 0.1667, 0.1667, 0.1618], ["Ga", 0.3333, 0.5, 0.1618], ["Ga", 0.5, 0.8333, 0.1618], ["Ga", 0.5, 0.3333, 0.1618], ["Ga", 0.6667, 0.6667, 0.1618], ["Ga", 0.8333, 1.0, 0.1618], ["Ga", 0.6667, 0.1667, 0.1618], ["Ga", 0.8333, 0.5, 0.1618], ["Ga", 0.0, 0.8333, 0.1618], ["Ga", 1.0, 0.3333, 0.1618], ["N", 0.0, 0.5, 0.1751], ["N", 0.1667, 0.8333, 0.1751], ["N", 0.0, 0.0, 0.1751], ["N", 0.1667, 0.3333, 0.1751], ["N", 0.3333, 0.6667, 0.1751], ["N", 0.3333, 0.1667, 0.1751], ["N", 0.5, 0.5, 0.1751], ["N", 0.6667, 0.8333, 0.1751], ["N", 0.5, 0.0, 0.1751], ["N", 0.6667, 0.3333, 0.1751], ["N", 0.8333, 0.6667, 0.1751], ["N", 0.8333, 0.1667, 0.1751], ["Ga", 0.0, 0.5, 0.2158], ["Ga", 0.1667, 0.8333, 0.2158], ["Ga", 0.0, 0.0, 0.2158], ["Ga", 0.1667, 0.3333, 0.2158], ["Ga", 0.3333, 0.6667, 0.2158], ["Ga", 0.3333, 0.1667, 0.2158], ["Ga", 0.5, 0.5, 0.2158], ["Ga", 0.6667, 0.8333, 0.2158], ["Ga", 0.5, 0.0, 0.2158], ["Ga", 0.6667, 0.3333, 0.2158], ["Ga", 0.8333, 0.6667, 0.2158], ["Ga", 0.8333, 0.1667, 0.2158], ["N", 0.1667, 0.6667, 0.2291], ["N", 0.3333, 1.0, 0.2291], ["N", 0.1667, 0.1667, 0.2291], ["N", 0.3333, 0.5, 0.2291], ["N", 0.5, 0.8333, 0.2291], ["N", 0.5, 0.3333, 0.2291], ["N", 0.6667, 0.6667, 0.2291], ["N", 0.8333, 1.0, 0.2291], ["N", 0.6667, 0.1667, 0.2291], ["N", 0.8333, 0.5, 0.2291], ["N", 0.0, 0.8333, 0.2291], ["N", 1.0, 0.3333, 0.2291], ["H", 0.3333, 1.0, 0.2502], ["H", 0.1667, 0.1667, 0.2502], ["H", 0.3333, 0.5, 0.2502], ["H", 0.5, 0.8333, 0.2502], ["H", 0.6667, 0.6667, 0.2502], ["H", 0.6667, 0.1667, 0.2502], ["H", 0.8333, 0.5, 0.2502], ["H", 0.0, 0.8333, 0.2502], ["H", 1.0, 0.3333, 0.2502], ["Mg", 0.8484, 0.4973, 0.6411], ["O", 0.0655, 0.633, 0.6464], ["Mg", 0.4636, 0.8952, 0.8961], ["B", 0.5094, 0.5558, 0.7889], ["B", 0.3654, 0.27, 0.7157], ["Mg", 0.7229, 0.8583, 0.9012], ["B", 0.5248, 0.7851, 0.948], ["O", 0.3505, 0.0343, 0.6627], ["O", 0.5933, 0.8358, 0.6544], ["O", 0.5401, 0.5474, 0.7611], ["B", 0.7751, 0.0145, 0.9505], ["B", 0.0666, 0.9595, 0.6392], ["B", 0.8647, 0.6691, 0.8363], ["O", 0.617, 0.6237, 0.8063], ["B", 0.3802, 0.6654, 0.7248], ["O", 0.573, 0.3131, 0.786], ["B", 0.4138, 0.0618, 0.9485], ["O", 0.1266, 0.7734, 0.7015], ["O", 0.6403, 0.5785, 0.952], ["O", 0.7767, 0.7237, 0.9139], ["O", 0.849, 0.5888, 0.8143], ["O", 0.1368, 0.3311, 0.8086], ["O", 0.0149, 0.6682, 0.9218], ["O", 0.6888, 0.9413, 0.6122], ["B", 0.5026, 0.814, 0.8365], ["O", 0.8787, 0.6913, 0.9573], ["O", 0.3747, 0.4699, 0.7966], ["O", 0.1853, 0.0803, 0.6409], ["O", 0.1512, 0.1235, 0.8032], ["O", 0.7924, 0.1861, 0.6699], ["O", 0.6555, 0.0196, 0.8861], ["O", 0.5325, 0.994, 0.7706], ["O", 0.8593, 0.5568, 0.7661], ["O", 0.9584, 0.9269, 0.621], ["O", 0.1527, 0.6951, 0.8321], ["O", 0.3979, 0.1474, 0.6182], ["B", 0.0532, 0.7977, 0.7214], ["O", 0.603, 0.1645, 0.7359], ["B", 0.8778, 0.1323, 0.6645], ["O", 0.0203, 0.5378, 0.7952], ["O", 0.4846, 0.8552, 0.8099], ["O", 0.3142, 0.0974, 0.9613], ["Mg", 0.6671, 0.4574, 0.7586], ["O", 0.3056, 0.3049, 0.6947], ["O", 0.4944, 0.033, 0.9643], ["O", 0.4497, 0.1028, 0.8166], ["O", 0.1644, 0.9832, 0.9229], ["B", 0.4201, 0.4743, 0.744], ["B", 0.142, 0.0002, 0.8103], ["O", 0.5499, 0.0195, 0.6783], ["B", 0.2507, 0.4579, 0.8041], ["O", 0.6436, 0.3886, 0.72], ["O", 0.03, 0.352, 0.9219], ["O", 0.4789, 0.3721, 0.6603], ["O", 0.4133, 0.6961, 0.9635], ["B", 0.6074, 0.0519, 0.7463], ["B", 0.9796, 0.0623, 0.8601], ["O", 0.9647, 0.1646, 0.6112], ["B", 0.0466, 0.384, 0.9493], ["O", 0.9489, 0.4227, 0.9616], ["B", 0.8609, 0.8297, 0.7356], ["O", 0.4289, 0.835, 0.8562], ["B", 0.0433, 0.867, 0.7667], ["B", 0.5443, 0.8888, 0.7833], ["O", 0.8803, 0.2346, 0.8842], ["O", 0.3297, 0.8196, 0.6774], ["B", 0.8719, 0.7789, 0.6349], ["B", 0.5117, 0.2051, 0.8006], ["O", 0.3452, 0.3382, 0.873], ["O", 0.4465, 0.4621, 0.6184], ["O", 0.8004, 0.3174, 0.9219], ["B", 0.1258, 0.7103, 0.9041], ["B", 0.6611, 0.7049, 0.8294], ["B", 0.5112, 0.4702, 0.9446], ["B", 0.3173, 0.0868, 0.6403], ["Mg", 0.3439, 0.9168, 0.8317], ["O", 0.3233, 0.4639, 0.6598], ["O", 0.1487, 0.3919, 0.9649], ["O", 0.5921, 0.7638, 0.8422], ["O", 0.111, 0.6362, 0.88], ["B", 0.103, 0.2004, 0.8167], ["O", 0.861, 0.6693, 0.6193], ["O", 0.6563, 0.8784, 0.9632], ["B", 0.0834, 0.7567, 0.6397], ["B", 0.7101, 0.4008, 0.6943], ["Mg", 0.2821, 0.7273, 0.6398], ["O", 0.1123, 0.8355, 0.7473], ["O", 0.3856, 0.3387, 0.7406], ["B", 0.2376, 0.7537, 0.7004], ["B", 0.4092, 0.3801, 0.8949], ["O", 0.8008, 0.4996, 0.6792], ["O", 0.1855, 0.351, 0.6201], ["B", 0.5569, 0.2307, 0.7187], ["O", 0.0155, 0.2315, 0.6581], ["O", 0.0063, 0.143, 0.8372], ["B", 0.0138, 0.7207, 0.9475], ["O", 0.1848, 0.8383, 0.6205], ["B", 0.3676, 0.3806, 0.6715], ["O", 0.8389, 0.9943, 0.6658], ["B", 0.5791, 0.8923, 0.6301], ["B", 0.1789, 0.013, 0.863], ["B", 0.173, 0.0321, 0.9488], ["O", 0.5051, 0.7773, 0.7244], ["O", 0.5295, 0.7936, 0.9203], ["O", 0.636, 0.2521, 0.6875], ["O", 0.7602, 0.7642, 0.65], ["O", 0.485, 0.4289, 0.9171], ["B", 0.9024, 0.3006, 0.9089], ["O", 0.3502, 0.5319, 0.7327], ["B", 0.5249, 0.4131, 0.6336], ["B", 0.9087, 0.5626, 0.791], ["O", 0.8155, 0.1336, 0.9653], ["B", 0.662, 0.15, 0.6782], ["O", 0.2603, 0.67, 0.7171], ["O", 0.2438, 0.5766, 0.8076], ["O", 0.1009, 0.8914, 0.7929], ["O", 0.0727, 0.0305, 0.8718], ["B", 0.3221, 0.4776, 0.6308], ["O", 0.6859, 0.0032, 0.7348], ["O", 0.1254, 0.778, 0.9641], ["O", 0.2752, 0.0055, 0.8789], ["O", 0.9313, 0.7962, 0.7156], ["O", 0.8507, 0.0114, 0.8719], ["O", 0.3292, 0.603, 0.6202], ["O", 0.4623, 0.9006, 0.6229], ["O", 0.2524, 0.8269, 0.9085], ["O", 0.9256, 0.8728, 0.7616], ["B", 0.7309, 0.8666, 0.6573], ["O", 0.9634, 0.6958, 0.8565], ["O", 0.7377, 0.8173, 0.7298], ["O", 0.1874, 0.9779, 0.8355], ["O", 0.4109, 0.0527, 0.9204], ["B", 0.7887, 0.0928, 0.8807], ["O", 0.4144, 0.1794, 0.7139], ["O", 0.0207, 0.8304, 0.6535], ["B", 0.413, 0.9648, 0.6724], ["B", 0.1334, 0.5978, 0.8113], ["O", 0.8262, 0.006, 0.9272], ["O", 0.6359, 0.4114, 0.6225], ["B", 0.2712, 0.9735, 0.9082], ["O", 0.4198, 0.4073, 0.9652], ["O", 0.0661, 0.0201, 0.9637], ["B", 0.0714, 0.6703, 0.856], ["B", 0.6379, 0.8548, 0.7401], ["O", 0.7818, 0.7269, 0.8419], ["O", 0.7015, 0.349, 0.9629], ["B", 0.0536, 0.2497, 0.6309], ["B", 0.8092, 0.3583, 0.9487], ["O", 0.6032, 0.8231, 0.7706], ["B", 0.7626, 0.6661, 0.9376], ["O", 0.8571, 0.3784, 0.6114]]}, "structure_after_r2scan": {"lattice_angstrom": [[9.567, 5.524, 0.0], [-9.567, 5.524, 0.0], [0.0, 0.0, 48.148]], "sites_fractional": [["Ga", 0.9819, 0.4865, 0.5826], ["Ga", 0.1665, 0.8318, 0.582], ["Ga", 0.995, 0.0024, 0.5826], ["Ga", 0.1619, 0.3289, 0.5805], ["Ga", 0.3292, 0.6546, 0.5817], ["Ga", 0.342, 0.1661, 0.5824], ["Ga", 0.4972, 0.4949, 0.58], ["Ga", 0.6654, 0.8423, 0.5796], ["Ga", 0.4951, 0.9898, 0.5854], ["Ga", 0.6822, 0.3461, 0.5892], ["Ga", 0.8336, 0.6694, 0.5808], ["Ga", 0.8408, 0.1683, 0.5841], ["N", 0.1596, 0.6581, 0.5714], ["N", 0.3352, 0.9956, 0.5695], ["N", 0.1697, 0.1631, 0.5708], ["N", 0.3305, 0.4931, 0.5675], ["N", 0.4903, 0.8256, 0.5685], ["N", 0.5061, 0.3325, 0.5694], ["N", 0.664, 0.6701, 0.5704], ["N", 0.8356, 0.0018, 0.5672], ["N", 0.6652, 0.1638, 0.5741], ["N", 0.8287, 0.506, 0.5676], ["N", 0.0021, 0.8374, 0.5694], ["N", 0.0004, 0.3344, 0.5675], ["Ga", 0.1648, 0.6646, 0.5296], ["Ga", 0.3345, 0.9995, 0.5291], ["Ga", 0.1673, 0.1658, 0.5292], ["Ga", 0.3328, 0.4993, 0.5278], ["Ga", 0.4982, 0.833, 0.5285], ["Ga", 0.502, 0.3328, 0.5293], ["Ga", 0.6665, 0.6672, 0.5288], ["Ga", 0.8346, 0.0014, 0.5278], ["Ga", 0.6664, 0.1671, 0.5311], ["Ga", 0.8317, 0.4995, 0.5284], ["Ga", 0.0005, 0.8342, 0.5288], ["Ga", 0.9996, 0.3335, 0.5281], ["N", 0.0, 0.5, 0.5155], ["N", 0.1667, 0.8333, 0.5155], ["N", 0.0, 0.0, 0.5155], ["N", 0.1667, 0.3333, 0.5155], ["N", 0.3333, 0.6667, 0.5155], ["N", 0.3333, 0.1667, 0.5155], ["N", 0.5, 0.5, 0.5155], ["N", 0.6667, 0.8333, 0.5155], ["N", 0.5, 0.0, 0.5155], ["N", 0.6667, 0.3333, 0.5155], ["N", 0.8333, 0.6667, 0.5155], ["N", 0.8333, 0.1667, 0.5155], ["Ga", 0.0, 0.5, 0.4748], ["Ga", 0.1667, 0.8333, 0.4748], ["Ga", 0.0, 0.0, 0.4748], ["Ga", 0.1667, 0.3333, 0.4748], ["Ga", 0.3333, 0.6667, 0.4748], ["Ga", 0.3333, 0.1667, 0.4748], ["Ga", 0.5, 0.5, 0.4748], ["Ga", 0.6667, 0.8333, 0.4748], ["Ga", 0.5, 0.0, 0.4748], ["Ga", 0.6667, 0.3333, 0.4748], ["Ga", 0.8333, 0.6667, 0.4748], ["Ga", 0.8333, 0.1667, 0.4748], ["N", 0.1667, 0.6667, 0.4616], ["N", 0.3333, 1.0, 0.4616], ["N", 0.1667, 0.1667, 0.4616], ["N", 0.3333, 0.5, 0.4616], ["N", 0.5, 0.8333, 0.4616], ["N", 0.5, 0.3333, 0.4616], ["N", 0.6667, 0.6667, 0.4616], ["N", 0.8333, 1.0, 0.4616], ["N", 0.6667, 0.1667, 0.4616], ["N", 0.8333, 0.5, 0.4616], ["N", 0.0, 0.8333, 0.4616], ["N", 1.0, 0.3333, 0.4616], ["Ga", 0.1667, 0.6667, 0.4209], ["Ga", 0.3333, 1.0, 0.4209], ["Ga", 0.1667, 0.1667, 0.4209], ["Ga", 0.3333, 0.5, 0.4209], ["Ga", 0.5, 0.8333, 0.4209], ["Ga", 0.5, 0.3333, 0.4209], ["Ga", 0.6667, 0.6667, 0.4209], ["Ga", 0.8333, 1.0, 0.4209], ["Ga", 0.6667, 0.1667, 0.4209], ["Ga", 0.8333, 0.5, 0.4209], ["Ga", 0.0, 0.8333, 0.4209], ["Ga", 1.0, 0.3333, 0.4209], ["N", 0.0, 0.5, 0.4076], ["N", 0.1667, 0.8333, 0.4076], ["N", 0.0, 0.0, 0.4076], ["N", 0.1667, 0.3333, 0.4076], ["N", 0.3333, 0.6667, 0.4076], ["N", 0.3333, 0.1667, 0.4076], ["N", 0.5, 0.5, 0.4076], ["N", 0.6667, 0.8333, 0.4076], ["N", 0.5, 0.0, 0.4076], ["N", 0.6667, 0.3333, 0.4076], ["N", 0.8333, 0.6667, 0.4076], ["N", 0.8333, 0.1667, 0.4076], ["Ga", 0.0, 0.5, 0.367], ["Ga", 0.1667, 0.8333, 0.367], ["Ga", 0.0, 0.0, 0.367], ["Ga", 0.1667, 0.3333, 0.367], ["Ga", 0.3333, 0.6667, 0.367], ["Ga", 0.3333, 0.1667, 0.367], ["Ga", 0.5, 0.5, 0.367], ["Ga", 0.6667, 0.8333, 0.367], ["Ga", 0.5, 0.0, 0.367], ["Ga", 0.6667, 0.3333, 0.367], ["Ga", 0.8333, 0.6667, 0.367], ["Ga", 0.8333, 0.1667, 0.367], ["N", 0.1667, 0.6667, 0.3537], ["N", 0.3333, 1.0, 0.3537], ["N", 0.1667, 0.1667, 0.3537], ["N", 0.3333, 0.5, 0.3537], ["N", 0.5, 0.8333, 0.3537], ["N", 0.5, 0.3333, 0.3537], ["N", 0.6667, 0.6667, 0.3537], ["N", 0.8333, 1.0, 0.3537], ["N", 0.6667, 0.1667, 0.3537], ["N", 0.8333, 0.5, 0.3537], ["N", 0.0, 0.8333, 0.3537], ["N", 1.0, 0.3333, 0.3537], ["H", 0.3333, 1.0, 0.3325], ["H", 0.1667, 0.1667, 0.3325], ["H", 0.3333, 0.5, 0.3325], ["H", 0.5, 0.8333, 0.3325], ["H", 0.6667, 0.6667, 0.3325], ["H", 0.6667, 0.1667, 0.3325], ["H", 0.8333, 0.5, 0.3325], ["H", 0.0, 0.8333, 0.3325], ["H", 1.0, 0.3333, 0.3325], ["Ga", 0.9988, 0.4949, 0.0016], ["Ga", 0.1625, 0.8282, 0.0011], ["Ga", 0.0086, 0.0069, 0.0006], ["Ga", 0.1678, 0.3448, 0.9999], ["Ga", 0.3459, 0.6723, 0.9981], ["Ga", 0.3322, 0.1656, 0.0006], ["Ga", 0.4939, 0.4934, 0.9991], ["Ga", 0.6658, 0.8398, 0.0004], ["Ga", 0.4986, 0.0066, 0.0006], ["Ga", 0.6719, 0.3363, 0.0008], ["Ga", 0.8361, 0.6716, 0.9992], ["Ga", 0.8315, 0.1629, 0.0017], ["N", 0.171, 0.6627, 0.012], ["N", 0.3271, 0.9969, 0.014], ["N", 0.1728, 0.1785, 0.0131], ["N", 0.3369, 0.5053, 0.0138], ["N", 0.5024, 0.8424, 0.0141], ["N", 0.502, 0.3304, 0.0131], ["N", 0.6647, 0.6669, 0.0109], ["N", 0.838, 0.9979, 0.0138], ["N", 0.6672, 0.1688, 0.0141], ["N", 0.8378, 0.5077, 0.0134], ["N", 0.9991, 0.8351, 0.0138], ["N", 0.996, 0.3299, 0.0149], ["Ga", 0.1683, 0.6659, 0.0533], ["Ga", 0.3327, 0.9995, 0.0542], ["Ga", 0.1678, 0.1691, 0.0537], ["Ga", 0.3337, 0.501, 0.0537], ["Ga", 0.4998, 0.8344, 0.054], ["Ga", 0.5002, 0.3328, 0.0537], ["Ga", 0.6664, 0.6667, 0.053], ["Ga", 0.8341, 0.9995, 0.054], ["Ga", 0.6665, 0.1667, 0.0542], ["Ga", 0.8341, 0.5014, 0.054], ["Ga", 0.9996, 0.8335, 0.054], ["Ga", 0.9997, 0.3325, 0.0546], ["N", 0.0, 0.5, 0.0672], ["N", 0.1667, 0.8333, 0.0672], ["N", 0.0, 0.0, 0.0672], ["N", 0.1667, 0.3333, 0.0672], ["N", 0.3333, 0.6667, 0.0672], ["N", 0.3333, 0.1667, 0.0672], ["N", 0.5, 0.5, 0.0672], ["N", 0.6667, 0.8333, 0.0672], ["N", 0.5, 0.0, 0.0672], ["N", 0.6667, 0.3333, 0.0672], ["N", 0.8333, 0.6667, 0.0672], ["N", 0.8333, 0.1667, 0.0672], ["Ga", 0.0, 0.5, 0.1079], ["Ga", 0.1667, 0.8333, 0.1079], ["Ga", 0.0, 0.0, 0.1079], ["Ga", 0.1667, 0.3333, 0.1079], ["Ga", 0.3333, 0.6667, 0.1079], ["Ga", 0.3333, 0.1667, 0.1079], ["Ga", 0.5, 0.5, 0.1079], ["Ga", 0.6667, 0.8333, 0.1079], ["Ga", 0.5, 0.0, 0.1079], ["Ga", 0.6667, 0.3333, 0.1079], ["Ga", 0.8333, 0.6667, 0.1079], ["Ga", 0.8333, 0.1667, 0.1079], ["N", 0.1667, 0.6667, 0.1212], ["N", 0.3333, 1.0, 0.1212], ["N", 0.1667, 0.1667, 0.1212], ["N", 0.3333, 0.5, 0.1212], ["N", 0.5, 0.8333, 0.1212], ["N", 0.5, 0.3333, 0.1212], ["N", 0.6667, 0.6667, 0.1212], ["N", 0.8333, 1.0, 0.1212], ["N", 0.6667, 0.1667, 0.1212], ["N", 0.8333, 0.5, 0.1212], ["N", 0.0, 0.8333, 0.1212], ["N", 1.0, 0.3333, 0.1212], ["Ga", 0.1667, 0.6667, 0.1618], ["Ga", 0.3333, 1.0, 0.1618], ["Ga", 0.1667, 0.1667, 0.1618], ["Ga", 0.3333, 0.5, 0.1618], ["Ga", 0.5, 0.8333, 0.1618], ["Ga", 0.5, 0.3333, 0.1618], ["Ga", 0.6667, 0.6667, 0.1618], ["Ga", 0.8333, 1.0, 0.1618], ["Ga", 0.6667, 0.1667, 0.1618], ["Ga", 0.8333, 0.5, 0.1618], ["Ga", 0.0, 0.8333, 0.1618], ["Ga", 1.0, 0.3333, 0.1618], ["N", 0.0, 0.5, 0.1751], ["N", 0.1667, 0.8333, 0.1751], ["N", 0.0, 0.0, 0.1751], ["N", 0.1667, 0.3333, 0.1751], ["N", 0.3333, 0.6667, 0.1751], ["N", 0.3333, 0.1667, 0.1751], ["N", 0.5, 0.5, 0.1751], ["N", 0.6667, 0.8333, 0.1751], ["N", 0.5, 0.0, 0.1751], ["N", 0.6667, 0.3333, 0.1751], ["N", 0.8333, 0.6667, 0.1751], ["N", 0.8333, 0.1667, 0.1751], ["Ga", 0.0, 0.5, 0.2158], ["Ga", 0.1667, 0.8333, 0.2158], ["Ga", 0.0, 0.0, 0.2158], ["Ga", 0.1667, 0.3333, 0.2158], ["Ga", 0.3333, 0.6667, 0.2158], ["Ga", 0.3333, 0.1667, 0.2158], ["Ga", 0.5, 0.5, 0.2158], ["Ga", 0.6667, 0.8333, 0.2158], ["Ga", 0.5, 0.0, 0.2158], ["Ga", 0.6667, 0.3333, 0.2158], ["Ga", 0.8333, 0.6667, 0.2158], ["Ga", 0.8333, 0.1667, 0.2158], ["N", 0.1667, 0.6667, 0.2291], ["N", 0.3333, 1.0, 0.2291], ["N", 0.1667, 0.1667, 0.2291], ["N", 0.3333, 0.5, 0.2291], ["N", 0.5, 0.8333, 0.2291], ["N", 0.5, 0.3333, 0.2291], ["N", 0.6667, 0.6667, 0.2291], ["N", 0.8333, 1.0, 0.2291], ["N", 0.6667, 0.1667, 0.2291], ["N", 0.8333, 0.5, 0.2291], ["N", 0.0, 0.8333, 0.2291], ["N", 1.0, 0.3333, 0.2291], ["H", 0.3333, 1.0, 0.2502], ["H", 0.1667, 0.1667, 0.2502], ["H", 0.3333, 0.5, 0.2502], ["H", 0.5, 0.8333, 0.2502], ["H", 0.6667, 0.6667, 0.2502], ["H", 0.6667, 0.1667, 0.2502], ["H", 0.8333, 0.5, 0.2502], ["H", 0.0, 0.8333, 0.2502], ["H", 1.0, 0.3333, 0.2502], ["Mg", 0.8545, 0.5095, 0.6421], ["O", 0.0697, 0.6457, 0.6466], ["Mg", 0.4723, 0.9325, 0.8997], ["B", 0.5254, 0.6308, 0.7981], ["B", 0.4079, 0.3377, 0.7191], ["Mg", 0.7282, 0.8695, 0.8977], ["B", 0.5308, 0.7987, 0.9472], ["O", 0.3402, 0.0575, 0.6642], ["O", 0.6013, 0.8691, 0.6578], ["O", 0.55, 0.6006, 0.7714], ["B", 0.7795, 0.0256, 0.9488], ["B", 0.0599, 0.9627, 0.6409], ["B", 0.8737, 0.7348, 0.8449], ["O", 0.6359, 0.705, 0.8148], ["B", 0.3865, 0.7074, 0.7299], ["O", 0.5981, 0.3773, 0.7969], ["B", 0.4046, 0.0708, 0.9483], ["O", 0.1189, 0.7948, 0.7073], ["O", 0.6414, 0.5873, 0.9523], ["O", 0.7816, 0.742, 0.9155], ["O", 0.8632, 0.6748, 0.8203], ["O", 0.1589, 0.4306, 0.823], ["O", 0.0143, 0.6736, 0.9223], ["O", 0.6866, 0.9337, 0.6132], ["B", 0.5165, 0.8661, 0.8442], ["O", 0.8798, 0.6971, 0.958], ["O", 0.3923, 0.5596, 0.8075], ["O", 0.1724, 0.0908, 0.6397], ["O", 0.1891, 0.2408, 0.8081], ["O", 0.7802, 0.185, 0.6708], ["O", 0.6533, 0.071, 0.8873], ["O", 0.5985, 0.073, 0.7828], ["O", 0.8496, 0.634, 0.7718], ["O", 0.9481, 0.9254, 0.6225], ["O", 0.1607, 0.7771, 0.8339], ["O", 0.39, 0.1604, 0.619], ["B", 0.0557, 0.843, 0.7251], ["O", 0.5957, 0.2133, 0.7482], ["B", 0.8769, 0.1461, 0.6658], ["O", 0.0269, 0.6252, 0.797], ["O", 0.5461, 0.9067, 0.8173], ["O", 0.3043, 0.102, 0.9617], ["Mg", 0.6646, 0.4942, 0.7641], ["O", 0.3394, 0.3716, 0.6998], ["O", 0.486, 0.0389, 0.9633], ["O", 0.475, 0.1607, 0.8259], ["O", 0.1545, 0.9959, 0.923], ["B", 0.4466, 0.5345, 0.7514], ["B", 0.1727, 0.1107, 0.8113], ["O", 0.5362, 0.0467, 0.6817], ["B", 0.2672, 0.5494, 0.8122], ["O", 0.6814, 0.4347, 0.7248], ["O", 0.038, 0.3789, 0.9221], ["O", 0.4821, 0.3901, 0.6614], ["O", 0.4211, 0.7042, 0.9628], ["B", 0.628, 0.113, 0.7553], ["B", 0.979, 0.1113, 0.8626], ["O", 0.9667, 0.1711, 0.6115], ["B", 0.0517, 0.4037, 0.9497], ["O", 0.9502, 0.4358, 0.9626], ["B", 0.8701, 0.8894, 0.7375], ["O", 0.4255, 0.8844, 0.8593], ["B", 0.073, 0.9675, 0.7661], ["B", 0.5899, 0.9498, 0.7907], ["O", 0.8888, 0.2699, 0.8841], ["O", 0.3166, 0.8426, 0.6798], ["B", 0.8459, 0.7853, 0.6329], ["B", 0.5383, 0.2666, 0.8108], ["O", 0.3262, 0.3185, 0.8765], ["O", 0.4456, 0.4696, 0.6185], ["O", 0.807, 0.3443, 0.9222], ["B", 0.1219, 0.7249, 0.9037], ["B", 0.6624, 0.7558, 0.8408], ["B", 0.5119, 0.4819, 0.9443], ["B", 0.3063, 0.1024, 0.6408], ["Mg", 0.3429, 0.9873, 0.8424], ["O", 0.3275, 0.484, 0.6598], ["O", 0.1528, 0.41, 0.9656], ["O", 0.586, 0.7995, 0.8561], ["O", 0.1061, 0.6606, 0.8782], ["B", 0.1294, 0.2957, 0.8253], ["O", 0.8444, 0.6756, 0.6201], ["O", 0.6627, 0.8887, 0.9625], ["B", 0.0922, 0.7736, 0.6411], ["B", 0.7416, 0.4284, 0.7], ["Mg", 0.2878, 0.7404, 0.6421], ["O", 0.1301, 0.9129, 0.7484], ["O", 0.4443, 0.4128, 0.7438], ["B", 0.2315, 0.7791, 0.7043], ["B", 0.3995, 0.3803, 0.8966], ["O", 0.8144, 0.5083, 0.6803], ["O", 0.1849, 0.3627, 0.6204], ["B", 0.5838, 0.2763, 0.7247], ["O", 0.0102, 0.2502, 0.658], ["O", 0.0245, 0.21, 0.8425], ["B", 0.0143, 0.7273, 0.948], ["O", 0.1897, 0.849, 0.6204], ["B", 0.3822, 0.4145, 0.6734], ["O", 0.8495, 0.0106, 0.6677], ["B", 0.5824, 0.9055, 0.6315], ["B", 0.1732, 0.064, 0.8647], ["B", 0.1632, 0.0402, 0.9491], ["O", 0.5082, 0.8234, 0.7276], ["O", 0.5334, 0.8163, 0.9198], ["O", 0.6718, 0.2714, 0.6996], ["O", 0.7521, 0.7766, 0.6518], ["O", 0.4861, 0.4513, 0.9162], ["B", 0.9107, 0.332, 0.909], ["O", 0.3659, 0.5809, 0.7406], ["B", 0.5235, 0.4207, 0.6342], ["B", 0.9107, 0.646, 0.7956], ["O", 0.8245, 0.1432, 0.9645], ["B", 0.6624, 0.1618, 0.6841], ["O", 0.263, 0.7003, 0.7207], ["O", 0.2523, 0.6625, 0.8073], ["O", 0.1469, 0.0223, 0.79], ["O", 0.0616, 0.0672, 0.8751], ["B", 0.3236, 0.4898, 0.6308], ["O", 0.6798, 0.0547, 0.7377], ["O", 0.1278, 0.7894, 0.9639], ["O", 0.2587, 0.0253, 0.8784], ["O", 0.93, 0.8336, 0.7195], ["O", 0.8402, 0.047, 0.8698], ["O", 0.3326, 0.6162, 0.6202], ["O", 0.4674, 0.9153, 0.6239], ["O", 0.2454, 0.8459, 0.9078], ["O", 0.9491, 0.9617, 0.7609], ["B", 0.7343, 0.8868, 0.6601], ["O", 0.9811, 0.7662, 0.863], ["O", 0.746, 0.8757, 0.7313], ["O", 0.1957, 0.0637, 0.8363], ["O", 0.4022, 0.069, 0.9199], ["B", 0.7844, 0.1302, 0.8808], ["O", 0.4476, 0.242, 0.7156], ["O", 0.0421, 0.8488, 0.6558], ["B", 0.4004, 0.9885, 0.6752], ["B", 0.1428, 0.6835, 0.8122], ["O", 0.8217, 0.0183, 0.9244], ["O", 0.6322, 0.4144, 0.6231], ["B", 0.2598, 0.9874, 0.9078], ["O", 0.4207, 0.4135, 0.9646], ["O", 0.0557, 0.0266, 0.9639], ["B", 0.08, 0.7299, 0.8579], ["B", 0.6421, 0.907, 0.7429], ["O", 0.7765, 0.7685, 0.8547], ["O", 0.7008, 0.3575, 0.9634], ["B", 0.0524, 0.2608, 0.6312], ["B", 0.8121, 0.3753, 0.9494], ["O", 0.6161, 0.8725, 0.7727], ["B", 0.7647, 0.6779, 0.9384], ["O", 0.86, 0.39, 0.612]]}, "definitions": "The barrier for holes is the channel's valence edge less the insulator's, and that for electrons is the insulator's conduction edge less the channel's. By our own rule, the glass's valence edge passes over one filled level for every 20 anions, which in oxides usually puts it 0.2 to 0.7 eV under the highest, and with nitrogen can put it further. Its conduction edge passes over up to as many empty levels that are spread over fewer than ten atoms.", "run_times": ["r²SCAN and HSE06 on the channel's crystal (4 atoms): 11 s on 16 vCPUs (Intel Xeon).", "melt, quench and vibrations of the glass with PET-MAD, 6 runs (130 atoms): 1,581 to 2,892 s each on 4 vCPUs (AMD EPYC, Intel Xeon).", "r²SCAN relaxation of the glass in the DFT code, 6 runs (130 atoms): 589 to 1,254 s each on 16 vCPUs (Intel Xeon).", "levels of the glass in the DFT code, once with HSE06 and twice with dielectric-dependent PBE0, 6 runs (130 atoms): 321 to 657 s each on 16 vCPUs (Intel Xeon).", "melt and quench of the insulator on the channel with PET-MAD, 10 runs (319 atoms): 983 to 3,381 s each on 16 vCPUs (AMD EPYC, Intel Xeon).", "r²SCAN relaxation of the stack in the DFT code, 10 runs (409 atoms): 457 to 1,528 s each on 16 vCPUs (Intel Xeon)."]}